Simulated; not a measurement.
{"formula": "Tl3PO4", "space_group": "P6_3", "property": "electric field gradients and quadrupole couplings", "method": {"name": "r²SCAN", "program": "dft", "known_error": "In our tests on 74 crystals, 83 quadrupole couplings of various elements lay typically 10% from the measured ones, and within 25% four times in five, though small ones can be far off."}, "notes": ["The gradients are for atoms at rest. Vzz is the tensor's principal value of largest size. A coupling is the size of eQVzz/h, for the isotope's tabulated quadrupole moment Q (Stone, IAEA, INDC(NDS)-0833, 2021). A site's number counts its element's sites in the structure's order.", "Spin–orbit coupling is left out, which can move the gradients at and beside Tl. In our tests it moved some heavy elements' by next to nothing, and Bi's in Bi₂Se₃ by over half.", "We haven't compared a gradient at Tl with measurement, so the known error doesn't cover it.", "The remaining notes are on the crystal's structure and ground state.", "The gap in r²SCAN is typically 20 to 30% too narrow, by our tests.", "With spin–orbit coupling a gap in r²SCAN is usually too narrow, so it needn't be nearer the real one than the gap without."], "values": {"sites": {"Tl": {"Vzz_1e21_V_per_m2": -14.5, "asymmetry": 0.11}, "P": {"Vzz_1e21_V_per_m2": 0.93, "asymmetry": 0.0}, "O1": {"Vzz_1e21_V_per_m2": 7.26, "asymmetry": 0.0, "Vzz_axis": "along c (towards a neighbouring P)", "isotope": "17O", "quadrupole_coupling_size_MHz": 4.5, "highest_NQR_line_MHz": 1.35}, "O2": {"Vzz_1e21_V_per_m2": 7.66, "asymmetry": 0.37, "Vzz_axis": "towards a neighbouring P", "isotope": "17O", "quadrupole_coupling_size_MHz": 4.74, "highest_NQR_line_MHz": 1.39}}}, "structure": {"cell": {"a": 8.527, "c": 5.088}, "sites": [["Tl", "6c", 0.0904, 0.3594, 0], ["P", "2b", "1/3", "2/3", 0.4871], ["O", "2b", "1/3", "2/3", 0.1794], ["O", "6c", 0.1383, 0.5374, 0.5829]], "relaxed_in": "r²SCAN", "starting_structure": "a calculated one from the Materials Project"}, "ground_state": {"method": "r²SCAN", "program": "dft", "energy_above_hull_meV_per_atom": 0, "magnetic_order": "none"}, "notes_on_the_results": {"notes": ["By Löwdin's projections, O1's p orbital along the axis of Vzz holds 1.55 electrons, and the two across it 1.74 each on average; O2's p orbital along the axis of Vzz holds 1.55 electrons, and the two across it 1.75 each on average. These counts move charge from anions to cations, so they compare only between sites with like neighbours, and to about 0.03 electron. In our tests such counts followed large changes of a gradient, but not always those of about 10%."]}, "run_times": {"this_property": ["r²SCAN single point with electric field gradients (16 atoms, 200 k-points): 22 s on 4 vCPUs (AMD EPYC).", "r²SCAN single point (16 atoms, 200 k-points): 31 s on 4 vCPUs (AMD EPYC).", "Together these used 3.5 vCPU-minutes."]}}